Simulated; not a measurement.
{"formula": "Sr3GaSb3", "space_group": "P2_1/c", "property": "refractive index and optical absorption", "method": {"name": "r²SCAN+rVV10 by independent particles, moved to HSE06's gap, without excitons, local fields, phonons or spin–orbit coupling", "program": "dft", "known_error": "In our tests on 54 crystals with direct gaps over 1.2 eV, it missed the refractive index measured below the gap by 3% on average, while Abbe numbers were about a quarter too high, and absorption near the edge was often only half the measured."}, "notes": ["If p, d or f levels of Sb form a band edge, spin–orbit coupling mixes them, which can brighten a weak or forbidden transition, though not one that parity forbids, and can shrink the spread between polarisations.", "Coordinates of k are in the reciprocal axes of the conventional cell.", "The remaining notes are on the crystal's structure and ground state.", "Without spin–orbit coupling, a narrow gap in r²SCAN+rVV10 of a compound of Sb, Te, Hg or Tl can be too wide as well as too narrow.", "With spin–orbit coupling a gap in r²SCAN+rVV10 is usually too narrow, so it needn't be nearer the real one than the gap without."], "caution": "Some of these results are doubtful; see the notes after them.", "structure": {"cell": {"a": 11.739, "b": 14.505, "c": 13.486, "beta": 124.99}, "sites": [["Sr", "4e", 0.079, 0.0674, 0.1644], ["Sr", "4e", 0.1366, 0.7496, 0.6588], ["Sr", "4e", 0.139, 0.0711, 0.6817], ["Sr", "4e", 0.3517, 0.5756, 0.0242], ["Sr", "4e", 0.381, 0.5953, 0.5382], ["Sr", "4e", 0.4029, 0.2174, 0.5906], ["Ga", "4e", 0.1289, 0.2451, 0.3215], ["Ga", "4e", 0.3717, 0.0909, 0.1885], ["Sb", "4e", 0.1101, 0.7414, 0.8996], ["Sb", "4e", 0.1147, 0.0905, 0.426], ["Sb", "4e", 0.1547, 0.0994, 0.9492], ["Sb", "4e", 0.3513, 0.5673, 0.7747], ["Sb", "4e", 0.3659, 0.2377, 0.3197], ["Sb", "4e", 0.3913, 0.5931, 0.2959]], "relaxed_in": "r²SCAN+rVV10", "starting_structure": "a measured one from the Crystallography Open Database"}, "values": {"refractive_index_at_long_wavelengths": 3.21, "electronic_permittivity": 10.3, "refractive_index_at_589_nm": 4.07, "refractive_index_at_589_nm_by_polarisation": {"along b": 4.0, "at 8° from a": 4.04, "nearly perpendicular to the ab plane": 4.16}, "birefringence_at_long_wavelengths": 0.038, "birefringence_at_589_nm": 0.158, "abbe_number": null, "onset_of_direct_absorption_at_1_per_μm_eV": 1.28, "onset_above_band_gap_eV": 0.49, "onset_of_direct_absorption_at_10_per_μm_eV": 1.82, "direct_absorption_at_589_nm_per_μm": 18, "efficiency_of_an_ideal_solar_cell_0.5_μm_thick_by_direct_absorption_percent": 18.5}, "ground_state": {"method": "r²SCAN+rVV10", "program": "dft", "energy_above_hull_meV_per_atom": 0, "magnetic_order": "none"}, "notes_on_the_results": {"notes": ["Every transition is moved up by 0.25 eV, which makes the least direct gap 0.89 eV, as in HSE06. The band gap in HSE06 is 0.79 eV, and without phonons nothing is absorbed between the two.", "The transition across r²SCAN+rVV10's least direct gap, at a point near k = (0, 0.14, 0), is weak: its Kane energy 2|p|²/m is 0.01 eV, as a mean over polarisations. The first transition at that point whose mean Kane energy is 1 eV or more lies 0.98 eV higher.", "Direct absorption that is under 1 per μm, but can still matter in a thick piece, begins at the least direct gap of 0.89 eV.", "Some polarisation reaches 1 per μm at 1.19 eV, and at 1.34 eV all of them do, a spread of 0.14 eV. The first polarisation lies at 54° from c and the last at 5° from a, 65° apart.", "Up to 8 eV, the mean ε₂, smoothed by 0.1 eV, has a peak of 13 at 3.7 eV.", "Light of 589 nm lies above the direct gap, so the index there is the real part of a complex one, which we haven't tested and which can change fast with the wavelength. The mean index doesn't rise from 656 nm to 486, where it is 4.01 and 3.72, so it has no Abbe number.", "Sunlight (AM1.5G) offers 55.1 mA/cm² above the band gap of 0.79 eV, of which a film 500 nm thick on a mirror, with no reflection at its front, absorbs 40.2 by direct transitions. With only the radiative loss of a perfect absorber with that gap, a film's efficiency would be 18.5%.", "Spin–orbit coupling, which is left out, narrows the least direct gap by 0.20 eV, and may move the onsets by as much.", "The onsets share the error of HSE06's gap. In our tests on 27 semiconductors to which it gave under 1 eV, HSE06 missed the measured gap by 0.2 eV on average.", "The remaining notes are on the crystal's structure and ground state.", "The ground state's band edges weren't searched for again with spin–orbit coupling, so its gap with that may be too wide."]}, "run_times": {"this_property": ["HSE06 single point with band energies (56 atoms, 4 k-points, bands at 2 k-points): 1.8 min on 32 vCPUs (AMD EPYC).", "r²SCAN+rVV10 single point with independent-particle optics (56 atoms, 20 k-points, 792 bands, k·p interpolation between the k-points): 4.4 min on 16 vCPUs (AMD EPYC).", "r²SCAN+rVV10 single point with independent-particle optics (56 atoms, 20 k-points, 1 k-point for the optics, 211 empty bands): 2.9 min on 16 vCPUs (AMD EPYC).", "Together these used 2.9 vCPU-hours."]}}